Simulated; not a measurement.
{"formula": "Ba2Pt3Ge5", "space_group": "Ibam", "property": "electric field gradients and quadrupole couplings", "method": {"name": "r²SCAN", "program": "dft", "known_error": "These runs use's own PAW data, which differ from the ground state's."}, "notes": ["The gradients are for atoms at rest. Vzz is the tensor's principal value of largest size. A coupling is the size of eQVzz/h, for the isotope's tabulated quadrupole moment Q (Stone, IAEA, INDC(NDS)-0833, 2021). A site's number counts its element's sites in the structure's order.", "Spin–orbit coupling is left out, which can move the gradients at and beside Pt. In our tests it moved some heavy elements' by next to nothing, and Bi's in Bi₂Se₃ by over half."], "caution": "Some of these results are doubtful; see the notes after them.", "structure": {"cell": {"a": 10.412, "b": 12.726, "c": 6.393}, "sites": [["Ba", "8j", 0.2424, 0.3713, 0], ["Pt", "4a", 0, 0, 0.25], ["Pt", "8j", 0.113, 0.629, 0], ["Ge", "4b", 0.5, 0, 0.25], ["Ge", "8g", 0, 0.2466, 0.25], ["Ge", "8j", 0.1364, 0.1129, 0]], "relaxed_in": "r²SCAN", "starting_structure": "a calculated one from the Alexandria database"}, "values": {"sites": {"Ba": {"Vzz_1e21_V_per_m2": 2.68, "asymmetry": 0.46, "isotope": "137Ba", "quadrupole_coupling_size_MHz": 15.3, "highest_NQR_line_MHz": 7.92}, "Pt1": {"Vzz_1e21_V_per_m2": 2.56, "asymmetry": 0.05, "Vzz_axis": "along b"}, "Pt2": {"Vzz_1e21_V_per_m2": -4.2, "asymmetry": 0.18, "Vzz_axis": "at 45° to its shortest bond (to Ge)"}, "Ge1": {"Vzz_1e21_V_per_m2": -5.74, "asymmetry": 0.66, "isotope": "73Ge", "quadrupole_coupling_size_MHz": 27.2, "highest_NQR_line_MHz": 4.37}, "Ge2": {"Vzz_1e21_V_per_m2": -12.3, "asymmetry": 0.09, "isotope": "73Ge", "quadrupole_coupling_size_MHz": 58.4, "highest_NQR_line_MHz": 9.72}, "Ge3": {"Vzz_1e21_V_per_m2": -4.26, "asymmetry": 0.29, "isotope": "73Ge", "quadrupole_coupling_size_MHz": 20.2, "highest_NQR_line_MHz": 3.34}}}, "ground_state": {"method": "r²SCAN", "program": "dft", "energy_above_hull_meV_per_atom": 34, "magnetic_order": "none"}, "notes_on_the_results": {"notes": ["At Pt1, a coarser mesh of k-points changes the gradient by 6%.", "At Pt2, a coarser mesh of k-points changes the gradient by 5%.", "By Löwdin's projections in the DFT code, Pt1's d orbitals hold 9.02 electrons, and dxy + dx²−y² − (dxz + dyz)/2 − dz² is −0.05, with z along the axis of Vzz; Pt2's d orbitals hold 8.96 electrons, and dxy + dx²−y² − (dxz + dyz)/2 − dz² is −0.05, with z along the axis of Vzz. These counts move charge from anions to cations, so they compare only between sites with like neighbours, and to about 0.03 electron. A positive imbalance makes Vzz more positive, but uneven p orbitals, which aren't counted, often outweigh it.", "The gradient at Pt1 and Pt2 is what is left of large parts that cancel.", "At Ba, Ge1, Ge2 and Ge3, a coarser mesh of k-points may change the gradient by up to a quarter, or by 0.04 × 10²¹ V/m² where it is small.", "We haven't compared a gradient at Pt1 and Pt2 with measurement, so the known error doesn't cover it."]}, "run_times": {"this_property": ["r²SCAN single point with electric field gradients (20 atoms, 540 k-points): 43 s on 16 vCPUs (Intel Xeon).", "r²SCAN single point with electric field gradients on a coarser k-mesh as a check (20 atoms, 256 k-points): 93 s on 4 vCPUs (Intel Xeon).", "r²SCAN single point (20 atoms, 256 k-points): 31 s on 16 vCPUs (AMD EPYC).", "Together these used 26 vCPU-minutes."]}}